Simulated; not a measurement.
{"formula": "Rb3BAs2", "space_group": "C2/c", "property": "infrared spectrum", "method": {"name": "r²SCAN+rVV10, from the harmonic vibrations at Γ and the Born charges, with the response to a field in r²SCAN", "program": "dft", "known_error": "In our tests of r²SCAN on 200 measured infrared and Raman lines of 41 crystals, half of the frequencies were within 1.6% and nine in ten within 7%, soft ones worst, but no intensity was compared with a measurement."}, "notes": ["By symmetry, the optical modes are 8Ag + 10Bg, seen in Raman spectra alone; and 7Au + 8Bu, seen in infrared spectra alone.", "Only a few kinds of bond are examined in naming a mode's motion, so it may also stretch others.", "The lines are at their harmonic, transverse frequencies. Stability away from Γ wasn't calculated. Intensities are areas, averaged over directions and for a mole of the formula as it's written. A relative one has the largest as 100, and is null where symmetry forbids the line. Brackets give the direction of the field that is absorbed. Only the main shares of the kinetic energy are given.", "The remaining notes are on the crystal's structure and ground state.", "The gap in r²SCAN+rVV10 is typically 20 to 30% too narrow, by our tests."], "values": {"infrared_active_lines": 15, "strongest_line_cm-1": 994, "its_intensity_km_per_mol": 1406, "total_intensity_km_per_mol": 1817, "highest_polar_longitudinal_frequency_cm-1": 1025, "lines": [{"frequency_cm-1": 45, "symmetry": "Ag", "relative_intensity": null, "raman_active": true, "kinetic_energy": "Rb 71%, As 29%"}, {"frequency_cm-1": 47, "symmetry": "Bg", "relative_intensity": null, "raman_active": true, "kinetic_energy": "Rb 77%, As 22%"}, {"frequency_cm-1": 49, "symmetry": "Au (∥ b)", "relative_intensity": 0, "raman_active": false, "kinetic_energy": "Rb 98%"}, {"frequency_cm-1": 51, "symmetry": "Bu (⊥ b)", "relative_intensity": 0, "raman_active": false, "kinetic_energy": "Rb 87%"}, {"frequency_cm-1": 54, "symmetry": "Bg", "relative_intensity": null, "raman_active": true, "kinetic_energy": "As 56%, Rb 44%"}, {"frequency_cm-1": 56, "symmetry": "Ag", "relative_intensity": null, "raman_active": true, "kinetic_energy": "Rb 92%"}, {"frequency_cm-1": 56, "symmetry": "Bu (⊥ b)", "relative_intensity": 0, "raman_active": false, "kinetic_energy": "As 72%, Rb 28%", "motion": "turns BAs₂ groups"}, {"frequency_cm-1": 62, "symmetry": "Ag", "relative_intensity": null, "raman_active": true, "kinetic_energy": "Rb 67%, As 32%"}, {"frequency_cm-1": 62, "symmetry": "Bg", "relative_intensity": null, "raman_active": true, "kinetic_energy": "Rb 75%, As 23%"}, {"frequency_cm-1": 65, "symmetry": "Au (∥ b)", "relative_intensity": 0, "raman_active": false, "kinetic_energy": "Rb 66%, As 34%"}, {"frequency_cm-1": 66, "symmetry": "Bg", "relative_intensity": null, "raman_active": true, "kinetic_energy": "Rb 80%, As 19%"}, {"frequency_cm-1": 67, "symmetry": "Bu (⊥ b)", "relative_intensity": 2, "raman_active": false, "kinetic_energy": "Rb 84%, As 16%"}, {"frequency_cm-1": 70, "symmetry": "Ag", "relative_intensity": null, "raman_active": true, "kinetic_energy": "As 81%, Rb 17%"}, {"frequency_cm-1": 70, "symmetry": "Bg", "relative_intensity": null, "raman_active": true, "kinetic_energy": "Rb 72%, As 27%"}, {"frequency_cm-1": 76, "symmetry": "Au (∥ b)", "relative_intensity": 0, "raman_active": false, "kinetic_energy": "As 78%, Rb 22%", "motion": "turns BAs₂ groups"}, {"frequency_cm-1": 82, "symmetry": "Ag", "relative_intensity": null, "raman_active": true, "kinetic_energy": "Rb 83%, As 17%"}, {"frequency_cm-1": 85, "symmetry": "Bu (⊥ b)", "relative_intensity": 3, "raman_active": false, "kinetic_energy": "Rb 63%, As 35%"}, {"frequency_cm-1": 85, "symmetry": "Bg", "relative_intensity": null, "raman_active": true, "kinetic_energy": "Rb 59%, As 40%"}, {"frequency_cm-1": 85, "symmetry": "Au (∥ b)", "relative_intensity": 2, "raman_active": false, "kinetic_energy": "Rb 84%, As 16%"}, {"frequency_cm-1": 93, "symmetry": "Bg", "relative_intensity": null, "raman_active": true, "kinetic_energy": "As 81%, Rb 16%", "motion": "shifts BAs₂ groups"}, {"frequency_cm-1": 95, "symmetry": "Bu (⊥ b)", "relative_intensity": 6, "raman_active": false, "kinetic_energy": "As 55%, Rb 44%"}, {"frequency_cm-1": 99, "symmetry": "Bu (⊥ b)", "relative_intensity": 1, "raman_active": false, "kinetic_energy": "Rb 71%, As 29%"}, {"frequency_cm-1": 99, "symmetry": "Ag", "relative_intensity": null, "raman_active": true, "kinetic_energy": "Rb 70%, As 30%"}, {"frequency_cm-1": 105, "symmetry": "Au (∥ b)", "relative_intensity": 3, "raman_active": false, "kinetic_energy": "Rb 67%, As 32%"}, {"frequency_cm-1": 107, "symmetry": "Bg", "relative_intensity": null, "raman_active": true, "kinetic_energy": "Rb 77%, As 22%"}, {"frequency_cm-1": 296, "symmetry": "Au (∥ b)", "relative_intensity": 0, "raman_active": false, "kinetic_energy": "As 98%", "motion": "stretches B–As symmetrically"}, {"frequency_cm-1": 296, "symmetry": "Ag", "relative_intensity": null, "raman_active": true, "kinetic_energy": "As 98%", "motion": "stretches B–As symmetrically"}, {"frequency_cm-1": 337, "symmetry": "Ag", "relative_intensity": null, "raman_active": true, "kinetic_energy": "B 94%", "motion": "bends BAs₂ groups"}, {"frequency_cm-1": 340, "symmetry": "Au (∥ b)", "relative_intensity": 5, "raman_active": false, "kinetic_energy": "B 95%", "motion": "bends BAs₂ groups"}, {"frequency_cm-1": 349, "symmetry": "Bg", "relative_intensity": null, "raman_active": true, "kinetic_energy": "B 97%", "motion": "bends BAs₂ groups"}, {"frequency_cm-1": 353, "symmetry": "Bu (⊥ b)", "relative_intensity": 5, "raman_active": false, "kinetic_energy": "B 96%", "motion": "bends BAs₂ groups"}, {"frequency_cm-1": 994, "symmetry": "Bu (⊥ b)", "relative_intensity": 100, "raman_active": false, "kinetic_energy": "B 93%", "motion": "stretches B–As antisymmetrically"}, {"frequency_cm-1": 997, "symmetry": "Bg", "relative_intensity": null, "raman_active": true, "kinetic_energy": "B 93%", "motion": "stretches B–As antisymmetrically"}]}, "structure": {"cell": {"a": 9.693, "b": 9.356, "c": 9.621, "beta": 111.25}, "sites": [["Rb", "4e", 0, 0.1502, 0.25], ["Rb", "8f", 0.2058, 0.447, 0.9833], ["B", "4e", 0, 0.7833, 0.25], ["As", "8f", 0.126, 0.2201, 0.6421]], "relaxed_in": "r²SCAN+rVV10", "starting_structure": "a calculated one from the Materials Project"}, "ground_state": {"method": "r²SCAN+rVV10", "program": "dft", "energy_above_hull_meV_per_atom": 0, "magnetic_order": "none"}, "notes_on_the_results": {"notes": ["The Born charges, as means over directions and each element's atoms, are 1.08 for Rb, 0.58 for B and −1.91 for As. A line's dipole needn't follow from the mean Born charges, since their principal values run from −0.95 to 3.60 for B and from −3.35 to −1.16 for As."]}, "run_times": {"this_property": ["r²SCAN+rVV10 finite-difference Γ-point phonons with their ground state (12 atoms, 45 k-points): 81 s on 16 vCPUs (AMD EPYC).", "r²SCAN DFPT permittivity and Born charges with their ground state (12 atoms, 45 k-points, further k-points of its own for the field's response): 32 s on 16 vCPUs (AMD EPYC).", "Together these used 30 vCPU-minutes."]}}